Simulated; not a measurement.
{"formula": "RbLaTeBr2", "space_group": "Cmcm", "property": "effective masses", "method": {"name": "r²SCAN+rVV10 without spin–orbit coupling or phonons, as the bare bands' conductivity masses, averaged over each edge's carriers at 300 K", "program": "The DFT code and BoltzTraP2 26.3.1", "known_error": "We have no test on bands as narrow as its holes', whose masses depend strongly on the functional, and whose real carriers often hop as small polarons, while in our tests the electrons' masses of 12 semiconductors were 8% off HSE06's."}, "notes": ["A carrier's mass is the harmonic mean over directions.", "The distance to the next band is the least at one k-point, among the states within 0.1 eV of the edge.", "Spin–orbit coupling on its heavy atoms can change the masses markedly.", "Values are capped at 50 mₑ. A heavier mass is only rough, and the interpolation's noise can make it far too light.", "Coordinates of k are in the reciprocal axes of the conventional cell.", "The remaining notes are on the crystal's structure and ground state.", "The gap in r²SCAN+rVV10 is typically 20 to 30% too narrow, by our tests.", "With spin–orbit coupling a gap in r²SCAN+rVV10 is usually too narrow, so it needn't be nearer the real one than the gap without."], "caution": "Some of these results are doubtful; see the notes after them.", "structure": {"cell": {"a": 4.614, "b": 18.727, "c": 9.12}, "sites": [["Rb", "4c", 0, 0.2909, 0.25], ["La", "4a", 0, 0, 0], ["Te", "4c", 0, 0.4978, 0.25], ["Br", "8f", 0, 0.1552, 0.0018]], "relaxed_in": "r²SCAN+rVV10", "starting_structure": "a calculated one from the Alexandria database"}, "values": {"electron_mass_mₑ": 0.43, "electron_masses_by_direction_mₑ": {"along a": 0.28, "along c": 0.29, "along b": "over 50"}, "electron_density_of_states_mass_mₑ": 1.2, "effective_density_of_conduction_states_at_300_K_per_cm3": 3.2e+19, "conduction_bottom_at": "zone-boundary point k = (0, 1, 0)", "distance_to_the_next_conduction_band_eV": 1.55, "hole_mass_mₑ": 12, "hole_masses_by_direction_mₑ": {"along b": 9.8, "along a": 10, "along c": 23}, "hole_density_of_states_mass_mₑ": 19, "effective_density_of_valence_states_at_300_K_per_cm3": 2.1e+21, "valence_top_at": "near k = (0.33, 1, 0)", "distance_to_the_next_valence_band_eV": 0.0}, "ground_state": {"method": "r²SCAN+rVV10", "program": "dft", "energy_above_hull_meV_per_atom": 81, "magnetic_order": "none"}, "notes_on_the_results": {"notes": ["Electrons, whose edge lies at the zone-boundary point k = (0, 1, 0): 0.28 mₑ along a, 0.29 along c and over 100000 along b, with a harmonic mean of 0.43. Their density-of-states mass, with all bands and valleys, is 1.18 mₑ. At the edge's own wavevector, the next band lies 1.70 eV higher. Among the states within 0.1 eV of the edge, that vertical distance falls to about 1.55 eV.", "HSE06 puts the valence top at zone-boundary point k = (0, 1, 0), so the holes' masses may differ from these.", "With spin–orbit coupling the valence top is at Γ, so the holes' masses may differ from these."]}, "run_times": {"this_property": ["r²SCAN+rVV10 single point with band energies, 6 runs (10 atoms, 24 k-points): from 10 s (bands at 37 k-points) to 22 s (bands at 320 k-points) on 16 vCPUs (Intel Xeon), summing to 1.7 min.", "r²SCAN+rVV10 single point with band energies (10 atoms, 24 k-points, bands at 2 k-points): 9 s on 4 vCPUs (Intel Xeon).", "BoltzTraP2, band interpolation and Boltzmann transport (10 atoms, 5 bands, 700 irreducible k-points): 22 s on 4 vCPUs (AMD EPYC).", "Together these used 29 vCPU-minutes."]}}